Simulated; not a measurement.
{"formula": "Ag5IO6", "space_group": "R-3c", "property": "refractive index and optical absorption", "method": {"name": "r²SCAN by independent particles, moved to HSE06's gap, without excitons, local fields, phonons or spin–orbit coupling", "program": "dft", "known_error": "In our tests on 54 crystals with direct gaps over 1.2 eV, it missed the refractive index measured below the gap by 3% on average, while Abbe numbers were about a quarter too high, and absorption near the edge was often only half the measured."}, "notes": ["The onsets share the error of HSE06's gap. In our tests on 80 compounds of Cu or Ag, HSE06 missed the measured gap by 0.35 eV on average, and was usually too narrow."], "caution": "Some of these results are doubtful; see the notes after them.", "structure": {"cell": {"a": 5.9, "c": 32.557}, "sites": [["Ag", "12c", 0, 0, 0.1486], ["Ag", "18e", 0.2962, 0, 0.25], ["I", "6b", 0, 0, 0], ["O", "36f", 0.051, 0.2873, 0.4666]], "relaxed_in": "r²SCAN", "starting_structure": "a measured one from the Crystallography Open Database"}, "values": {"refractive_index_at_long_wavelengths": 2.39, "electronic_permittivity": 5.73, "refractive_index_at_589_nm": 2.62, "refractive_index_at_589_nm_by_polarisation": {"across c": 2.67, "along c": 2.54}, "birefringence_at_long_wavelengths": 0.03, "birefringence_at_589_nm": 0.129, "abbe_number": null, "onset_of_direct_absorption_at_1_per_μm_eV": 1.47, "onset_above_band_gap_eV": 0.36, "onset_of_direct_absorption_at_10_per_μm_eV": 2.57, "direct_absorption_at_589_nm_per_μm": 5.7, "efficiency_of_an_ideal_solar_cell_0.5_μm_thick_by_direct_absorption_percent": 22.9}, "ground_state": {"method": "r²SCAN", "program": "dft", "energy_above_hull_meV_per_atom": 0, "magnetic_order": "none"}, "notes_on_the_results": {"notes": ["Every transition is moved up by 0.81 eV, which makes the least direct gap 1.18 eV, as in HSE06. The band gap in HSE06 is 1.10 eV, and without phonons nothing is absorbed between the two.", "The transition across r²SCAN's least direct gap, at Γ, is forbidden or nearly so: its Kane energy 2|p|²/m is under 0.01 eV. The first transition at that point whose mean Kane energy is 1 eV or more lies 1.73 eV higher.", "Some polarisation reaches 1 per μm at 1.39 eV, and at 1.63 eV all of them do, a spread of 0.25 eV. By axis, it is first reached at 1.39 eV across c and 1.63 eV along c.", "Up to 8 eV, the mean ε₂, smoothed by 0.1 eV, has a peak of 5.0 at 5.9 eV.", "Light of 589 nm lies above the direct gap, so the index there is the real part of a complex one, which we haven't tested and which can change fast with the wavelength. The mean index doesn't rise from 656 nm to 486, where it is 2.65 and 2.54, so it has no Abbe number.", "Sunlight (AM1.5G) offers 44.2 mA/cm² above the band gap of 1.10 eV, of which a film 500 nm thick on a mirror, with no reflection at its front, absorbs 31.0 by direct transitions. With only the radiative loss of a perfect absorber with that gap, a film's efficiency would be 22.9%. That is as uncertain as the absorption near the edge.", "The shift exceeds the gap that it corrects, so the strength of the absorption near the edge is uncertain. If p, d or f levels of I form a band edge, spin–orbit coupling mixes them, which can brighten a weak or forbidden transition, though not one that parity forbids, and can shrink the spread between polarisations.", "The remaining notes are on the crystal's structure and ground state.", "The ground state's band edges weren't searched for again with spin–orbit coupling, so its gap with that may be too wide.", "In r²SCAN, a gap as narrow as this crystal's is often half the real one, or less."]}, "run_times": {"this_property": ["HSE06 single point with band energies (24 atoms, 49 k-points, bands at 4 k-points): 44 s on 16 vCPUs (AMD EPYC).", "r²SCAN single point with independent-particle optics, 2 runs (24 atoms, 108 k-points): 20 s (1 k-point for the optics, 28 empty bands) and 11 min (71 empty bands, k·p interpolation between the k-points) on 4 vCPUs (AMD EPYC).", "Together these used 58 vCPU-minutes."]}}